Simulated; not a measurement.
{"formula": "Ti4Cu2Ga5", "space_group": "P2/m", "property": "electric field gradients and quadrupole couplings", "method": {"name": "r²SCAN", "program": "dft", "known_error": "In our tests on 74 crystals, none a known magnet or with a U, 83 quadrupole couplings lay typically 10% from the measured ones, but small ones can be far off, and in four salts with nearly degenerate d orbitals Fe's Mössbauer splittings were mostly 1.6 to 3 times too large."}, "notes": ["The gradients are for atoms at rest. Vzz is the tensor's principal value of largest size. A coupling is the size of eQVzz/h, for the isotope's tabulated quadrupole moment Q (Stone, IAEA, INDC(NDS)-0833, 2021). A site's number counts its element's sites in the structure's order.", "The gradients are those of the magnetic state, whose order, uneven filling of the orbitals or slight distortion can give a site a gradient or an asymmetry that the structure's symmetry forbids. Where it makes a site's atoms differ, the largest is given. An NQR line leaves out the hyperfine field of that order, which would split it."], "caution": "Some of these results are doubtful; see the notes after them.", "structure": {"cell": {"a": 6.67, "b": 2.836, "c": 8.757, "beta": 94.05}, "sites": [["Ti", "2m", 0.221, 0, 0.5558], ["Ti", "2m", 0.3362, 0, 0.1106], ["Cu", "2n", 0.4417, 0.5, 0.3664], ["Ga", "1b", 0, 0.5, 0], ["Ga", "2n", 0.0724, 0.5, 0.2996], ["Ga", "2n", 0.3124, 0.5, 0.8329]], "relaxed_in": "r²SCAN", "starting_structure": "a calculated one from the Alexandria database"}, "values": {"sites": {"Ti1": {"Vzz_1e21_V_per_m2": 2.9, "asymmetry": 0.98, "isotope": "49Ti", "quadrupole_coupling_size_MHz": 17.3, "highest_NQR_line_MHz": 3.33}, "Ti2": {"Vzz_1e21_V_per_m2": -3.06, "asymmetry": 0.21, "isotope": "49Ti", "quadrupole_coupling_size_MHz": 18.3, "highest_NQR_line_MHz": 3.9}, "Cu": {"Vzz_1e21_V_per_m2": -3.0, "asymmetry": 0.83, "Vzz_axis": "towards a neighbouring Cu", "isotope": "63Cu", "quadrupole_coupling_size_MHz": 16.0, "highest_NQR_line_MHz": 8.86}, "Ga1": {"Vzz_1e21_V_per_m2": -8.55, "asymmetry": 0.38, "isotope": "69Ga", "quadrupole_coupling_size_MHz": 35.4, "highest_NQR_line_MHz": 18.1}, "Ga2": {"Vzz_1e21_V_per_m2": -5.38, "asymmetry": 0.71, "isotope": "69Ga", "quadrupole_coupling_size_MHz": 22.2, "highest_NQR_line_MHz": 12.0}, "Ga3": {"Vzz_1e21_V_per_m2": -5.3, "asymmetry": 0.69, "isotope": "69Ga", "quadrupole_coupling_size_MHz": 21.9, "highest_NQR_line_MHz": 11.8}}}, "ground_state": {"method": "r²SCAN", "program": "dft", "energy_above_hull_meV_per_atom": 54, "magnetic_order": "antiferromagnetic"}, "notes_on_the_results": {"notes": ["By Löwdin's projections, Cu's d orbitals hold 9.66 electrons, and dxy + dx²−y² − (dxz + dyz)/2 − dz² is +0.01, with z along the axis of Vzz. These counts move charge from anions to cations, so they compare only between sites with like neighbours, and to about 0.03 electron. A positive imbalance makes Vzz more positive, but uneven p orbitals, which aren't counted, often outweigh it.", "At Ti1, Ti2, Ga1, Ga2 and Ga3, a coarser mesh of k-points may change the gradient by up to a quarter, or by 0.04 × 10²¹ V/m² where it is small.", "Where the asymmetry is near 1, Vzz's sign and axis say little.", "The remaining notes are on the crystal's structure and ground state.", "Only some starts reach its moments, and DFT often gives such a metal moments that the real one lacks, so this one's may not be real."]}, "run_times": {"this_property": ["r²SCAN single point with electric field gradients, 2 runs (22 atoms, spin-polarised): 90 s (270 k-points) and 5.5 min (576 k-points) on 16 vCPUs.", "r²SCAN single point (22 atoms, 288 k-points, spin-polarised): 2.8 min on 16 vCPUs (Intel Xeon).", "Together these used 2.6 vCPU-hours."]}}